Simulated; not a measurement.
{"material": "amorphous Hf₇₁Ta₂₉ oxide", "family": "amorphous high-κ oxides", "design": {"base": "Hf", "second": "Ta", "second_percent": 29, "third": null, "third_percent": 0, "fourth": null, "fourth_percent": 0, "nitrogen": 0}, "nominal_atomic_percent": {"Hf": 22.58, "O": 68.2, "Ta": 9.22}, "method": "One cell of this glass, which learned potentials quenched from the melt and DFT then relaxed. One cell's values scatter about the glass's. Springs kept the hot anions from pairing. So fast a quench leaves more disorder than a real glass has, and the composition may really crystallise or unmix. VASP then calculated the cells in r²SCAN+rVV10 at one k-point, without spin. A cell counts as relaxed if no force is over 0.15 eV/Å. A learned potential proposes how the ions follow a strain or a field, and directions in which it slides are pinned. That can leave one cell's modulus a fifth too high. The moduli are Voigt's averages, an upper bound. Neighbours are counted within 1.32 times the cation's usual distance to its three nearest anions, and their means are over the cations. The mean bond length averages each kind of bond's median. The formation energy is from the elements' crystals and molecules, whose runs had their own cutoff and k-meshes, with no correction. The electrons' responses are plain r²SCAN's. The spectrum is of independent electrons on a finer mesh, with the empty bands raised by HSE06's shift. Tauc's line is fitted where α is 30,000 to 200,000 per cm, and no gap is given where it ends well below the cells' lowest transitions. The index is at 633 nm, from ε∞ in a finite field, with that spectrum's dispersion.", "check_against_measurements": {"summary": "Against measurements on dense films and bulk glasses of oxides and oxynitrides, this method's mean error, and its root-mean-square error in a change, were: density 1% low and 5% (45 cases); Young's modulus 18% low and 21% (29 cases); index 1% high and 3% (34 cases); dielectric constant κ 3% low and 37% (76 cases); Tauc gap 13% low and 23% (31 cases, and 1 with no value). Over amorphous materials of all sorts, they were 1% high and 2% for 50 bond lengths, and 1% high and 13% for 53 coordination numbers. No formation energy or thermal conductivity was compared.", "properties": {"density": {"bar": "met", "least_change_taken_as_resolved": "12%"}, "Young's modulus": {"bar": "missed, with an error in a change of 21% (23% among films), against a bar of 11% and 64% for predicting no change", "least_change_taken_as_resolved": "26%"}, "refractive index": {"bar": "missed, with an error in a change of 4.1% among films, against a bar of 3.5% and 19% for predicting no change", "least_change_taken_as_resolved": "7%"}, "dielectric constant κ": {"bar": "missed, with an error in a change of 37% (45% among films), against a bar of 15% and 90% for predicting no change", "least_change_taken_as_resolved": "57%"}, "Tauc gap": {"bar": "missed, with an error in a change of 23%, against a bar of 9% and 39% for predicting no change", "least_change_taken_as_resolved": "26%"}, "mean bond length": {"bar": "missed, with an error in a change of 2.7% among films, against a bar of 2% and 22% for predicting no change", "least_change_taken_as_resolved": "4%"}, "mean coordination number": {"bar": "missed, with an error in a change of 13% (15% among films), against a bar of 10% and 69% for predicting no change", "least_change_taken_as_resolved": "17%"}}}, "atoms_in_the_cell": {"Hf": 23, "O": 71, "Ta": 10}, "density_g_per_cm3": 8.516, "youngs_modulus_gpa": 128.351, "mean_coordination": 6.121, "mean_bond_length_angstrom": 2.065, "formation_energy_ev_per_atom": -3.473, "static_dielectric_constant": 17.378, "refractive_index": 2.061, "tauc_gap_ev": 4.955, "bulk_modulus_gpa": 108.377, "shear_modulus_gpa": 49.266, "electronic_dielectric_constant": 4.11, "hse06_gap_between_levels_at_gamma_ev": 4.821, "failures": [], "structure_from_the_learned_potential": {"cubic_cell_side_angstrom": 11.143, "positions_angstrom": {"Hf": [[9.358, 5.939, 6.013], [4.805, 7.307, 3.664], [10.513, 3.978, 8.693], [8.144, 9.341, 8.861], [9.477, 1.544, 7.238], [7.098, 8.777, 5.207], [5.208, 2.99, 9.401], [2.059, 9.273, 10.245], [7.356, 0.338, 0.192], [8.105, 8.341, 2.054], [8.015, 3.453, 5.116], [1.739, 3.224, 0.674], [10.917, 5.924, 0.939], [10.498, 11.035, 0.521], [8.205, 3.493, 10.817], [5.418, 5.46, 6.513], [6.433, 0.431, 6.968], [3.435, 10.147, 4.664], [1.937, 8.479, 2.182], [7.567, 5.303, 2.523], [3.42, 5.996, 0.436], [6.374, 6.062, 9.985], [4.545, 8.335, 7.52]], "O": [[1.569, 5.206, 0.081], [5.34, 9.238, 4.166], [4.66, 3.595, 7.2], [5.336, 2.77, 1.979], [0.712, 9.637, 0.783], [4.568, 4.802, 10.355], [9.912, 8.672, 8.193], [3.285, 6.674, 6.898], [8.723, 10.201, 1.44], [3.413, 9.658, 0.802], [9.738, 5.86, 8.043], [5.558, 7.412, 5.796], [6.625, 2.156, 10.757], [0.577, 7.103, 2.294], [5.233, 0.124, 0.358], [2.235, 0.891, 5.224], [0.149, 4.037, 1.805], [8.341, 11.113, 7.734], [6.543, 3.968, 3.851], [8.512, 7.662, 6.022], [7.364, 10.92, 5.026], [7.32, 5.046, 6.281], [3.206, 2.433, 10.075], [9.672, 3.632, 6.53], [1.491, 10.223, 3.548], [2.867, 1.378, 7.64], [1.393, 8.249, 8.649], [4.878, 1.02, 5.797], [7.23, 5.144, 0.464], [9.104, 2.571, 9.048], [3.55, 7.184, 2.078], [3.987, 9.21, 9.363], [6.879, 4.21, 9.23], [8.748, 2.001, 3.77], [6.319, 8.822, 1.348], [4.388, 5.483, 4.633], [8.973, 5.043, 4.192], [1.017, 5.477, 8.365], [9.124, 10.606, 10.214], [0.26, 6.3, 5.817], [3.721, 2.959, 4.295], [2.163, 7.595, 0.081], [0.284, 1.688, 0.965], [8.594, 9.294, 3.745], [6.872, 0.511, 2.259], [9.876, 4.659, 10.496], [2.137, 3.868, 6.246], [6.591, 10.026, 10.052], [0.334, 2.377, 3.725], [4.961, 7.308, 10.87], [3.18, 4.372, 1.823], [0.797, 3.103, 9.965], [4.241, 0.222, 3.322], [5.487, 5.692, 2.277], [9.033, 6.627, 1.726], [1.147, 0.052, 9.878], [8.752, 3.77, 1.791], [7.606, 2.027, 6.45], [7.04, 7.257, 3.494], [3.589, 9.687, 6.565], [2.965, 8.292, 4.074], [2.804, 1.674, 1.461], [0.25, 2.083, 7.837], [7.643, 7.585, 9.699], [8.987, 1.609, 0.702], [10.283, 0.343, 2.77], [5.604, 1.275, 8.48], [10.614, 7.315, 10.598], [6.418, 9.42, 7.254], [5.481, 6.522, 8.193], [10.451, 0.469, 5.673]], "Ta": [[5.083, 9.235, 11.103], [10.16, 2.508, 2.252], [0.583, 0.622, 4.336], [8.29, 0.105, 3.38], [3.556, 2.306, 6.09], [1.774, 5.612, 6.665], [1.71, 1.648, 9.057], [10.916, 7.282, 8.815], [4.503, 1.114, 1.798], [4.603, 4.143, 3.107]]}}, "structure_relaxed_by_dft": {"cubic_cell_side_angstrom": 11.12, "positions_angstrom": {"Hf": [[9.317, 5.929, 6.016], [4.79, 7.308, 3.673], [10.498, 3.967, 8.682], [8.135, 9.309, 8.811], [9.431, 1.547, 7.231], [7.093, 8.769, 5.191], [5.197, 2.977, 9.387], [2.051, 9.256, 10.239], [7.36, 0.324, 0.162], [8.1, 8.33, 2.047], [8.001, 3.447, 5.104], [1.755, 3.223, 0.67], [10.92, 5.927, 0.921], [10.498, 11.025, 0.497], [8.184, 3.488, 10.799], [5.394, 5.443, 6.495], [6.404, 0.42, 6.944], [3.441, 10.161, 4.681], [1.938, 8.484, 2.202], [7.549, 5.308, 2.514], [3.431, 5.996, 0.45], [6.362, 6.045, 9.955], [4.532, 8.303, 7.508]], "O": [[1.577, 5.203, 0.079], [5.331, 9.24, 4.189], [4.651, 3.567, 7.179], [5.35, 2.788, 1.95], [0.709, 9.613, 0.817], [4.552, 4.774, 10.338], [9.925, 8.671, 8.154], [3.299, 6.635, 6.873], [8.704, 10.186, 1.426], [3.398, 9.667, 0.807], [9.718, 5.835, 8.034], [5.556, 7.393, 5.783], [6.614, 2.146, 10.727], [0.596, 7.088, 2.301], [5.23, 0.121, 0.312], [2.215, 0.908, 5.222], [0.146, 4.045, 1.796], [8.309, 11.086, 7.714], [6.522, 3.97, 3.855], [8.481, 7.659, 6.06], [7.344, 10.912, 5.009], [7.304, 5.04, 6.27], [3.188, 2.388, 10.079], [9.638, 3.621, 6.518], [1.489, 10.205, 3.557], [2.838, 1.352, 7.64], [1.431, 8.222, 8.627], [4.812, 0.92, 5.774], [7.206, 5.145, 0.466], [9.076, 2.566, 9.043], [3.555, 7.203, 2.076], [3.976, 9.178, 9.354], [6.865, 4.191, 9.203], [8.723, 2.007, 3.744], [6.304, 8.805, 1.354], [4.362, 5.477, 4.626], [8.958, 5.037, 4.186], [1.027, 5.461, 8.327], [9.103, 10.578, 10.174], [0.244, 6.298, 5.828], [3.748, 2.932, 4.296], [2.164, 7.586, 0.092], [0.304, 1.698, 0.953], [8.585, 9.282, 3.739], [6.848, 0.522, 2.229], [9.866, 4.646, 10.488], [2.117, 3.814, 6.23], [6.589, 9.978, 10.017], [0.318, 2.38, 3.724], [4.966, 7.284, 10.846], [3.168, 4.379, 1.829], [0.821, 3.124, 9.925], [4.244, 0.222, 3.295], [5.473, 5.697, 2.277], [9.028, 6.614, 1.722], [1.071, 0.03, 9.885], [8.707, 3.757, 1.79], [7.562, 2.023, 6.43], [7.033, 7.257, 3.49], [3.545, 9.643, 6.573], [2.971, 8.293, 4.089], [2.822, 1.69, 1.481], [0.224, 2.062, 7.831], [7.647, 7.548, 9.642], [8.988, 1.603, 0.691], [10.266, 0.348, 2.75], [5.571, 1.257, 8.458], [10.611, 7.318, 10.556], [6.398, 9.396, 7.241], [5.457, 6.494, 8.176], [10.381, 0.468, 5.653]], "Ta": [[5.068, 9.222, 11.073], [10.141, 2.517, 2.241], [0.558, 0.617, 4.33], [8.272, 0.112, 3.36], [3.536, 2.275, 6.084], [1.778, 5.582, 6.618], [1.682, 1.62, 9.054], [10.92, 7.265, 8.768], [4.531, 1.113, 1.775], [4.599, 4.134, 3.105]]}}, "run_times": ["melt and quench on the learned potential PET-MAD-S 1.6 (with VASP's single points, to correct its pressure), 5 runs (97 to 104 atoms): 4,919 to 8,548 s each on 4 vCPUs (AMD EPYC).", "r²SCAN+rVV10 relaxation in VASP, 6 runs (97 to 104 atoms): 512 to 901 s each on 16 vCPUs (AMD EPYC).", "r²SCAN response to a field in VASP, 4 runs (97 to 104 atoms): 1,697 to 2,382 s each on 16 vCPUs (AMD EPYC).", "r²SCAN+rVV10 force constants in VASP, 4 runs (97 to 104 atoms): 604 to 1,343 s each on 16 vCPUs (AMD EPYC).", "r²SCAN+rVV10 elastic constants in VASP, 6 runs (97 to 104 atoms): 888 to 1,805 s each on 16 vCPUs (AMD EPYC, Intel Xeon).", "HSE06 levels in VASP, 4 runs (97 to 104 atoms): 205 to 303 s each on 16 vCPUs (AMD EPYC, Intel Xeon).", "r²SCAN optical spectrum in VASP, 4 runs (97 to 104 atoms): 766 to 1,106 s each on 16 vCPUs (AMD EPYC).", "melt and quench on the learned potential PET-MAD-S 1.6 (104 atoms): 4,305 s on 4 vCPUs (Intel Xeon)."]}